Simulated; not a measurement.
{"formula": "Cu1.25In0.75O", "space_group": "Pn-3m", "property": "random alloy", "of": {"alloy": "(Cu1-xInx)2O", "x": 0.375}, "method": {"name": "r²SCAN on a special quasirandom cell of 60 atoms, at 0 K and without the entropy of mixing", "program": "The DFT code, and icet 4.0 for the arrangement", "known_error": "We have no test on such alloys, and in our tests on eight alloys of two metals, the mixing energy missed the measured or fitted one by 17 meV per atom on average, and by 48 in Cu–Au."}, "notes": ["Neither end member was found to have moments, and the cell was calculated without spin.", "The distances are means over each shared site's 2 nearest atoms in the structure that is given, and leave out any bond that the cell has formed since.", "The formation energy is relative to tetragonal In, fcc Cu and O₂ molecules.", "r²SCAN binds monovalent Cu in oxides too weakly against divalent Cu and the metal, by about 0.1 eV for each Cu atom in our test against measurement. So it makes Cu₂O unstable against CuO and Cu, though the real one is stable."], "caution": "Some of these results are doubtful; see the notes after them.", "values": {"mixing_energy_meV_per_atom": -88.0, "interaction_parameter_eV_per_shared_site": -0.563, "formation_energy_eV_per_atom": -0.542, "density_g_per_cm3": 6.5, "volume_Å3_per_atom": 15.47, "volume_above_vegards_law_percent": 0.7, "mean_lengths_of_the_given_structures_bonds_Å": {"Cu–O": 1.87, "In–O": 2.52}}, "structure": {"origin_choice": 2, "cell": {"a": 4.547}, "sites": [[{"Cu": 0.625, "In": 0.375}, "4b", 0, 0, 0], ["O", "2a", 0.25, 0.25, 0.25]], "relaxed_in": "r²SCAN", "starting_structure": "one between the relaxed Cu2O and In2O, both begun in the structure of Cu2O, which is a measured one from the Crystallography Open Database"}, "ground_state": {"method": "r²SCAN", "program": "dft", "energy_above_hull_meV_per_atom": 490}, "notes_on_the_results": {"notes": ["The cell didn't keep the structure that is given, since its atoms moved up to 2.3 Å from their sites and it was strained by 8%, so its values are those of a distorted form.", "The cell has no gap in r²SCAN, so HSE06 wasn't run.", "By a learned potential, In2O would distort in this structure and gain 384 meV per atom. Its energy and volume leave that out, while the alloy's cell was free to distort, so the mixing energy may be too low, and the departure from Vegard's law may be the distortion's.", "Among measured and predicted phases the hull is of In2O3 (Ia-3), Cu and Cu7In3 (P-1), and lies 578 meV per atom below the end members in this structure, from which the mixing energy is taken.", "The mixing energy takes the end members on their usual meshes, and would be −87.5 meV per atom with them on the cell's own k-points. In our tests on small cells of metals, the k-points left errors of up to 4 meV per atom in the mixing energy.", "The structure is the supercell's average, in Cu2O's symmetry, and the atoms lie up to 2.34 Å from its sites. A learned potential took the relaxation's first steps, and DFT finished it."]}, "run_times": {"this_property": ["r²SCAN single point, 3 runs (6 atoms): from 3 s (432 k-points) to 4 s (108 k-points, spin-polarised) on 4 vCPUs (AMD EPYC), summing to 10 s.", "r²SCAN relaxation (6 atoms, 256 k-points, 5 steps): 7 s on 4 vCPUs (AMD EPYC).", "r²SCAN single point with band energies, 2 runs (6 atoms, 250 k-points): 6 s (bands at 2 k-points) and 8 s (bands at 78 k-points) on 4 vCPUs (AMD EPYC).", "The learned potential PET-MAD, first guess at the structure, which DFT may not use (6 atoms): 15 s on 4 vCPUs (AMD EPYC).", "r²SCAN single point, 12 runs: from 6 s (6 atoms, 5×5×5 k-mesh, spin-polarised) to 41 s (6 atoms, 1,000 k-points) on 4 vCPUs (AMD EPYC), summing to 2.4 min.", "r²SCAN single point (60 atoms, 100 k-points): 3.6 min on 16 vCPUs (AMD EPYC).", "r²SCAN relaxation, 4 runs (6 atoms): from 6 s (108 k-points, 2 steps) to 14 s (500 k-points, spin-polarised, 4 steps) on 4 vCPUs (AMD EPYC), summing to 41 s.", "r²SCAN relaxation (60 atoms, 48 k-points, 7 steps): 4.0 min on 16 vCPUs (AMD EPYC).", "r²SCAN single point with band energies (6 atoms, 500 k-points, bands at 100 k-points): 10 s on 4 vCPUs (AMD EPYC).", "r²SCAN single point with band energies, 3 runs (60 atoms, 48 k-points): from 3.1 min (bands at 45 k-points) to 6.3 min (bands at 180 k-points) on 16 vCPUs (AMD EPYC), summing to 13 min.", "The learned potential PET-MAD, relaxations of the shaken end members, with the choice of their supercell (60 atoms): 3.3 min on 4 vCPUs (AMD EPYC).", "icet and the learned potential PET-MAD, search for a special quasirandom structure, and its relaxation to start DFT from (60 atoms): 3.1 min on 4 vCPUs (AMD EPYC).", "r²SCAN relaxation, unconverged (60 atoms, 48 k-points, 6 steps): 6.8 min on 16 vCPUs (AMD EPYC).", "Together these used 8.1 vCPU-hours.", "Its runs, timed or not, include those on its pure end members."]}}